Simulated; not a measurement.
{"material": "amorphous SiO₂/largely crystalline HfO₂ with an oxide layer of 75% W and 25% Pb", "family": "dipole layers between amorphous silica and largely crystalline hafnia", "design": {"dopant": "Pb", "codopant": "W", "share": 75}, "added_cations_1e14_per_cm2": {"Pb": 1.81, "W": 5.44}, "method": "Learned potentials made this structure. NEP89 quenched the two films, and PET-MAD relaxed them, and then, with every mass set to 25 u, melted the middle of the stack at 5000 K, held it at 3200 K for 4.5 ps, cooled it to 1400 K in 9 ps and then to 100 K, and relaxed it. r²SCAN at 500 eV (PAW, Γ point, dipole correction) then relaxed it for up to 12 steps, towards 0.12 eV/Å. Atoms tagged 0 stayed where the potentials put them, and those tagged 2 moved as one body. The undoped stacks' and crystalline oxides' values were calculated beforehand in the DFT code, with the same PAW files. A threshold shift is the vacuum step of a blank, which is the same stack with a layer of HfO₂, less this stack's.", "check_against_measurements": "This method missed its check: for six elements, differences between mean shifts were 0.32 V off, where 0.25 was allowed and predicting no change gives 0.44. That supports a large change's direction, and not its size. The other quantities are unchecked. No measured shift was compared for Pb. No measured shift was compared for W.", "limits": "There is no silicon channel, gate metal or fixed charge, and the layer was put at the interface by hand. The potentials have no explicit long-range electrostatics. PET-MAD's energies favour large dipoles more than r²SCAN's do, so it probably exaggerates differences between layers. The slab's free faces can set its gap. The melt's height is fixed by an assumed volume for each oxide, which the added thickness mostly repeats.", "note": "This is one small glass. Its step scatters from glass to glass by 0.6 to 1.2 V, depending on the layer, so only the mean of many is a prediction. A state's shares are as the DFT code divides it among the atoms, and another division would give other shares.", "zero_of_the_shifts": "The blank only adds HfO₂ to HfO₂, which should shift nothing, yet its vacuum step lies 0.26 ± 0.05 V from that of the stack with no layer, for an unknown cause. So the zero of these shifts is unsure by about that much, and those from the blank were mostly more negative than the measured ones.", "threshold_shift_of_all_cells_V": {"mean": -0.523, "standard_error": 0.065, "cells": 128, "mean_from_the_stack_with_no_layer": -0.258}, "r2SCAN": {"vacuum_step_hafnia_less_silica_eV": -0.538, "slab_gap_eV": 2.899, "highest_filled_state_shares": {"O": 0.94, "Si": 0.0, "Hf": 0.04, "W": 0.01, "Pb": 0.01}, "lowest_empty_state_shares": {"O": 0.36, "Si": 0.0, "Hf": 0.05, "W": 0.59, "Pb": 0.0}, "threshold_shift_V": -0.413, "largest_force_left_eV_per_angstrom": 0.105, "dopants": {"Pb": {"effective_coordination_number": 3.45, "oxygen_bond_angstrom": 2.309, "share_of_its_oxygens_on_Si": 0.0, "share_of_its_oxygens_on_Hf": 0.29}, "W": {"effective_coordination_number": 4.76, "oxygen_bond_angstrom": 1.847, "share_of_its_oxygens_on_Si": 0.1, "share_of_its_oxygens_on_Hf": 0.66}}, "Si_O_Si_bridges": 46, "oxygens_on_one_Si": 4, "O_O_bonds": 0}, "structure_from_the_learned_potentials": {"cell_angstrom": [10.5, 10.5, 30.0], "elements": "O O O O Si O O Si O O O Si O O Si O O Si O O O O O O O O O O Si O Si O Si O O Si O Si O O O O Si O Si O O Si O O Si Si Si O O Si O O O O O Si Si O Si Si O Si Si Si O O O O O O O O O O Hf Hf Hf Hf Hf O Hf O O Hf Hf O O O O O O O O Hf O O O Hf Hf O Hf O O Hf Hf O Hf O O Hf O O O O O O Hf O O Hf Hf Hf O O Hf Hf Hf O Hf O O O O O O O O O O O W O Pb O O O O W O O W W O O W O O O W O O O O O Pb O", "tags": "0100001010110000100011001011011001110111011010101010100011111110001101102121212122212111221212222211221212211112222121111221121121112222111112211111111111111111111111111111", "positions_angstrom": [[1.927, 1.31, 7.474], [7.326, 7.239, 11.722], [3.949, 4.829, 5.703], [0.362, 1.265, 5.353], [1.901, 1.433, 5.841], [4.692, 8.739, 5.219], [4.471, 4.069, 12.114], [2.369, 4.428, 5.833], [9.042, 1.88, 12.175], [0.579, 6.617, 7.277], [2.385, 4.369, 10.697], [3.131, 5.016, 11.992], [9.398, 4.539, 7.054], [5.057, 4.369, 7.904], [8.849, 8.543, 5.899], [2.846, 0.21, 5.327], [0.429, 10.27, 11.864], [0.757, 1.27, 8.59], [10.086, 7.746, 5.177], [2.122, 8.178, 5.698], [8.553, 9.652, 12.296], [8.218, 4.609, 11.555], [7.41, 8.107, 5.266], [7.438, 3.297, 8.279], [5.734, 2.842, 10.155], [5.612, 6.641, 6.512], [4.468, 7.976, 9.429], [1.825, 8.16, 10.519], [5.364, 5.053, 6.473], [0.149, 3.846, 11.781], [5.147, 2.673, 11.649], [6.166, 9.104, 7.337], [8.04, 3.655, 6.802], [4.259, 1.296, 11.56], [0.199, 5.008, 9.385], [8.753, 8.08, 9.074], [9.86, 1.13, 7.786], [9.581, 0.377, 12.637], [6.074, 2.324, 12.944], [0.75, 2.508, 9.601], [2.357, 2.89, 5.279], [7.537, 8.926, 9.786], [7.656, 5.917, 10.748], [6.804, 4.389, 5.992], [9.187, 3.532, 12.375], [1.598, 4.3, 7.288], [3.737, 9.265, 11.569], [5.981, 8.136, 6.029], [6.144, 9.792, 11.808], [1.528, 5.65, 5.078], [4.824, 10.36, 11.069], [9.491, 1.085, 6.199], [6.152, 3.961, 9.062], [8.904, 10.156, 5.747], [3.611, 9.394, 7.525], [0.962, 7.053, 5.759], [9.816, 2.425, 17.202], [9.99, 8.689, 9.872], [8.585, 6.535, 9.554], [1.24, 10.497, 9.438], [6.393, 5.328, 9.918], [7.42, 8.888, 11.427], [3.42, 7.908, 10.704], [8.875, 8.168, 7.473], [4.966, 9.235, 8.416], [0.256, 5.11, 7.792], [3.616, 6.525, 11.523], [0.882, 3.916, 10.362], [3.306, 9.262, 5.925], [0.771, 9.4, 10.495], [5.105, 10.457, 9.467], [8.444, 2.309, 5.979], [2.553, 6.601, 24.86], [7.962, 4.31, 16.757], [2.548, 1.352, 24.863], [2.728, 8.862, 17.784], [6.05, 9.041, 24.918], [2.576, 3.609, 17.266], [4.298, 1.391, 22.908], [7.461, 6.689, 15.17], [9.551, 5.23, 23.388], [4.301, 2.645, 24.493], [0.802, 7.893, 24.49], [9.163, 3.639, 18.657], [7.799, 7.894, 24.49], [0.844, 2.69, 15.102], [0.991, 6.657, 20.755], [2.59, 5.399, 21.186], [7.8, 1.394, 22.908], [0.801, 2.643, 24.491], [0.649, 1.773, 20.712], [2.551, 9.042, 24.922], [0.671, 3.413, 19.337], [0.802, 4.115, 23.102], [0.797, 1.393, 22.906], [2.551, 3.793, 24.92], [9.549, 6.598, 24.86], [7.798, 6.644, 22.906], [4.22, 10.383, 19.506], [2.278, 9.498, 19.664], [6.049, 6.6, 24.86], [9.551, 3.789, 24.914], [2.456, 0.247, 21.297], [2.553, 10.48, 23.393], [9.561, 9.533, 18.787], [6.05, 1.352, 24.863], [6.05, 5.23, 23.389], [9.538, 10.422, 16.946], [9.615, 5.874, 21.184], [7.756, 6.6, 20.718], [4.213, 1.415, 20.786], [7.8, 9.367, 23.102], [6.051, 10.48, 23.393], [9.551, 9.038, 24.914], [6.051, 3.792, 24.917], [7.824, 1.392, 20.791], [4.298, 6.642, 22.903], [4.723, 6.978, 16.496], [5.962, 9.437, 17.544], [4.553, 5.15, 19.335], [6.024, 5.345, 21.275], [4.3, 4.115, 23.103], [4.3, 7.892, 24.49], [7.855, 0.082, 19.261], [4.574, 2.771, 19.199], [7.801, 2.645, 24.491], [6.169, 9.301, 19.61], [2.396, 4.014, 15.316], [4.301, 9.365, 23.104], [6.107, 7.868, 21.095], [2.64, 4.041, 19.145], [4.372, 6.743, 20.698], [9.552, 10.48, 23.391], [0.804, 9.366, 23.104], [2.551, 5.23, 23.39], [7.8, 4.116, 23.101], [0.417, 8.405, 19.931], [2.567, 2.631, 20.696], [6.073, 0.204, 21.222], [6.653, 4.479, 14.284], [9.534, 0.321, 21.281], [9.551, 1.348, 24.863], [0.8, 6.641, 22.906], [1.667, 6.023, 18.802], [1.871, 5.922, 16.096], [2.421, 4.966, 13.41], [5.434, 3.048, 14.62], [7.223, 2.698, 19.064], [5.265, 6.507, 14.384], [7.484, 5.058, 19.377], [6.188, 2.172, 15.857], [4.437, 4.505, 15.32], [9.903, 5.856, 15.733], [4.417, 8.61, 17.081], [2.704, 7.936, 20.877], [6.005, 2.793, 21.278], [0.537, 6.378, 17.242], [10.459, 1.205, 15.948], [3.672, 2.312, 14.533], [0.064, 8.063, 17.382], [8.286, 5.113, 15.245], [4.156, 9.452, 15.496], [0.716, 0.361, 19.235], [9.268, 2.779, 20.589], [5.974, 3.905, 19.83], [9.891, 0.519, 14.235], [9.106, 3.965, 13.923], [8.107, 8.095, 19.433], [9.79, 5.496, 18.232], [1.523, 0.454, 16.227], [2.787, 0.221, 14.254], [4.754, 7.84, 19.035]]}, "structure_after_r2SCAN": {"cell_angstrom": [10.5, 10.5, 30.0], "elements": "O O O O Si O O Si O O O Si O O Si O O Si O O O O O O O O O O Si O Si O Si O O Si O Si O O O O Si O Si O O Si O O Si Si Si O O Si O O O O O Si Si O Si Si O Si Si Si O O O O O O O O O O Hf Hf Hf Hf Hf O Hf O O Hf Hf O O O O O O O O Hf O O O Hf Hf O Hf O O Hf Hf O Hf O O Hf O O O O O O Hf O O Hf Hf Hf O O Hf Hf Hf O Hf O O O O O O O O O O O W O Pb O O O O W O O W W O O W O O O W O O O O O Pb O", "tags": "0100001010110000100011001011011001110111011010101010100011111110001101102121212122212111221212222211221212211112222121111221121121112222111112211111111111111111111111111111", "positions_angstrom": [[1.927, 1.31, 7.474], [7.445, 7.181, 11.684], [3.949, 4.829, 5.703], [0.362, 1.265, 5.353], [1.901, 1.433, 5.841], [4.692, 8.739, 5.219], [4.556, 4.016, 12.041], [2.369, 4.428, 5.833], [9.176, 1.831, 12.02], [0.579, 6.617, 7.277], [2.493, 4.363, 10.562], [3.24, 4.984, 11.872], [9.398, 4.539, 7.054], [5.057, 4.369, 7.904], [8.849, 8.543, 5.899], [2.846, 0.21, 5.327], [0.517, 10.179, 11.783], [0.757, 1.27, 8.59], [10.086, 7.746, 5.177], [2.122, 8.178, 5.698], [8.633, 9.635, 12.265], [8.343, 4.543, 11.455], [7.41, 8.107, 5.266], [7.438, 3.297, 8.279], [5.707, 2.759, 10.067], [5.612, 6.641, 6.512], [4.536, 7.943, 9.376], [1.913, 8.11, 10.409], [5.364, 5.053, 6.473], [0.285, 3.842, 11.755], [5.226, 2.615, 11.597], [6.166, 9.104, 7.337], [8.04, 3.655, 6.802], [4.35, 1.227, 11.599], [0.22, 4.986, 9.38], [8.774, 8.021, 9.062], [9.86, 1.13, 7.786], [9.698, 0.343, 12.546], [6.264, 2.329, 12.812], [0.802, 2.48, 9.612], [2.357, 2.89, 5.279], [7.604, 8.91, 9.782], [7.711, 5.847, 10.705], [6.804, 4.389, 5.992], [9.312, 3.47, 12.282], [1.598, 4.3, 7.288], [3.79, 9.207, 11.535], [5.981, 8.136, 6.029], [6.202, 9.694, 11.812], [1.528, 5.65, 5.078], [4.897, 10.295, 11.082], [9.491, 1.085, 6.199], [6.144, 3.934, 9.054], [8.904, 10.156, 5.747], [3.611, 9.394, 7.525], [0.962, 7.053, 5.759], [10.08, 2.532, 17.006], [10.046, 8.501, 9.886], [8.542, 6.461, 9.442], [1.176, 10.418, 9.341], [6.389, 5.258, 9.969], [7.51, 8.838, 11.42], [3.493, 7.867, 10.644], [8.875, 8.168, 7.473], [4.966, 9.235, 8.416], [0.256, 5.11, 7.792], [3.74, 6.485, 11.426], [0.974, 3.909, 10.323], [3.306, 9.262, 5.925], [0.814, 9.306, 10.42], [5.14, 10.434, 9.478], [8.444, 2.309, 5.979], [2.876, 6.706, 24.574], [8.194, 4.469, 16.593], [2.872, 1.457, 24.577], [3.046, 8.928, 17.513], [6.373, 9.147, 24.633], [2.791, 3.673, 17.068], [4.621, 1.497, 22.623], [7.72, 6.752, 14.876], [9.874, 5.335, 23.103], [4.624, 2.75, 24.207], [1.125, 7.999, 24.205], [9.472, 3.771, 18.454], [8.123, 8.0, 24.205], [1.088, 2.695, 14.868], [1.306, 6.758, 20.48], [2.91, 5.497, 20.9], [8.123, 1.499, 22.622], [1.124, 2.749, 24.206], [0.973, 1.866, 20.446], [2.874, 9.147, 24.637], [0.972, 3.556, 19.141], [1.125, 4.221, 22.817], [1.12, 1.498, 22.621], [2.874, 3.898, 24.635], [9.872, 6.704, 24.575], [8.121, 6.749, 22.62], [4.535, 10.487, 19.211], [2.596, 9.587, 19.384], [6.372, 6.706, 24.575], [9.874, 3.895, 24.628], [2.786, 0.343, 21.012], [2.876, 10.585, 23.108], [9.86, 9.631, 18.581], [6.373, 1.457, 24.577], [6.374, 5.336, 23.104], [9.756, 10.493, 16.753], [9.934, 5.97, 20.901], [8.076, 6.707, 20.449], [4.53, 1.503, 20.5], [8.123, 9.472, 22.817], [6.374, 10.586, 23.107], [9.874, 9.144, 24.628], [6.374, 3.897, 24.632], [8.138, 1.491, 20.516], [4.622, 6.747, 22.618], [5.06, 7.044, 16.27], [6.282, 9.524, 17.266], [4.875, 5.255, 19.06], [6.336, 5.447, 20.993], [4.623, 4.22, 22.818], [4.623, 7.998, 24.205], [8.152, 0.18, 18.998], [4.9, 2.862, 18.93], [8.124, 2.75, 24.206], [6.485, 9.399, 19.335], [2.619, 4.02, 15.13], [4.624, 9.47, 22.818], [6.424, 7.975, 20.824], [2.946, 4.15, 18.929], [4.687, 6.849, 20.42], [9.875, 10.585, 23.105], [1.128, 9.472, 22.818], [2.874, 5.335, 23.105], [8.123, 4.222, 22.816], [0.739, 8.492, 19.666], [2.885, 2.727, 20.436], [6.38, 0.315, 20.937], [6.85, 4.536, 14.115], [9.847, 0.385, 20.98], [9.874, 1.453, 24.578], [1.123, 6.746, 22.62], [1.987, 6.139, 18.533], [2.161, 6.006, 15.824], [2.498, 4.974, 13.259], [5.662, 3.116, 14.489], [7.54, 2.79, 18.814], [5.504, 6.552, 14.156], [7.811, 5.156, 19.141], [6.421, 2.277, 15.748], [4.633, 4.567, 15.131], [10.184, 5.912, 15.468], [4.739, 8.687, 16.822], [3.021, 8.033, 20.602], [6.32, 2.915, 21.024], [0.86, 6.481, 16.98], [10.687, 1.274, 15.786], [3.904, 2.344, 14.402], [0.395, 8.169, 17.105], [8.554, 5.194, 15.056], [4.453, 9.508, 15.23], [1.047, 0.464, 18.967], [9.59, 2.863, 20.366], [6.287, 4.0, 19.568], [10.068, 0.547, 14.106], [9.241, 3.871, 13.835], [8.426, 8.188, 19.166], [10.108, 5.604, 17.958], [1.751, 0.532, 16.1], [2.961, 0.266, 14.124], [5.064, 7.948, 18.77]]}, "run_times": ["melt and quench of 2 cells with the learned potential PET-MAD, 64 runs (172 atoms): 2,232 to 5,396 s each on 4 vCPUs (AMD EPYC, Intel Xeon).", "r²SCAN relaxation, 128 runs (172 atoms): 120 to 1,000 s each on 16 vCPUs (AMD EPYC, Intel Xeon).", "HSE06 single point, 4 runs (172 atoms): 479 to 562 s each on 16 vCPUs (AMD EPYC)."]}